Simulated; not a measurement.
{"series": "The resistance of the (104)[010] symmetric tilt boundary in C11b conductors", "what_changes": "the conductor, and with it any crystal structure and the boundary's lowest form, such as which element lies on its plane", "about": "These values are gathered from the members' own records, and the series may have further members that aren't given here. A pair of members is compared in the methods that have both. The methods disagree on it if two put it in opposite orders, each by more than any stated margin, and it's otherwise too close to tell if one is within that margin. Signs are counted likewise. A percentage is null where the mean size is within the margin. Agreement between methods doesn't show that they're right.", "quantities": [{"quantity": "the specific resistance at 300 K, in fΩ m²", "methods_and_checks": [{"for": ["MoSi2 (C11b)"], "about": "Landauer transmission from plane-wave DFT, in r²SCAN, PBEsol and LAK (the meta-GGA of Lebeda, Aschebrock and Kümmel), across one flat, ordered boundary that r²SCAN relaxed from potentials' proposals. The resistance leaves out the perfect crystals' ballistic one. We found no usable measurement of the resistance of a boundary or fault in such a compound. On elemental metals' clean boundaries this method missed its lab check, as in earlier studies, since real polycrystals resisted up to several times as much."}, {"for": ["WSi2 (C11b)"], "about": "Landauer transmission from plane-wave DFT, in r²SCAN, PBEsol, LAK (the meta-GGA of Lebeda, Aschebrock and Kümmel) and PBEsol+SOC (with spin–orbit coupling), across one flat, ordered boundary that r²SCAN relaxed from potentials' proposals. The resistance leaves out the perfect crystals' ballistic one. We found no usable measurement of the resistance of a boundary or fault in such a compound. On elemental metals' clean boundaries this method missed its lab check, as in earlier studies, since real polycrystals resisted up to several times as much."}], "members": [{"member": "MoSi2 (C11b)", "note": "In r²SCAN, PBEsol and LAK: a crystal has few channels. In the transmission's longer slab r²SCAN leaves a force of 0.12 eV/Å on a relaxed atom.", "r²SCAN": 13.8, "PBEsol": 11.8, "LAK": 16.4}, {"member": "WSi2 (C11b)", "note": "In r²SCAN, PBEsol, LAK and PBEsol+SOC: a crystal has few channels. In PBEsol and PBEsol+SOC: the program didn't reach its target for the k-points. In the transmission's longer slab r²SCAN leaves a force of 0.13 eV/Å on a relaxed atom.", "r²SCAN": 10.4, "PBEsol": 9.58, "LAK": 10.8, "PBEsol+SOC": 9.56}], "agreement": {"margin": 0.02, "all methods": {"on_each_member's_sign": {"agree": 2, "disagree": 0}, "on_each_pair's_order": {"agree": 1, "disagree": 0}}, "PBEsol against r²SCAN": {"on_each_member's_sign": {"agree": 2, "disagree": 0}, "on_each_pair's_order": {"agree": 1, "disagree": 0}, "mean_difference": -1.41, "mean_absolute_difference_as_percent_of_the_mean_size": 11.7, "mean_absolute_difference_in_changes_between_members_as_percent_of_their_mean_size": 34.7}, "LAK against r²SCAN": {"on_each_member's_sign": {"agree": 2, "disagree": 0}, "on_each_pair's_order": {"agree": 1, "disagree": 0}, "mean_difference": 1.5, "mean_absolute_difference_as_percent_of_the_mean_size": 12.4, "mean_absolute_difference_in_changes_between_members_as_percent_of_their_mean_size": 64.7}}}]}